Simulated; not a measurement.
{"formula": "Fe3Al2Si3O12", "space_group": "Ia-3d", "property": "relaxed structure and ground state", "method": {"name": "PBE0", "program": "dft", "in_general": "The crystal is relaxed with density functional theory in a plane-wave PAW code, using PBE0, a hybrid functional with a quarter of exact exchange, with spin. DFT starts from a learned potential's guess (PET-MAD or PET-OMat) where that lies near the starting structure, and from the starting structure too where the guess goes far. A few collinear magnetic orders are tried wherever a moment survives, and the relaxation keeps the starting symmetry unless such an order lowers it. All this is at 0 K, for perfectly ordered crystals, without zero-point energy, spin–orbit coupling, a Hubbard U or long-range dispersion forces. Here r²SCAN relaxes each crystal first and searches its magnetic orders. PBE0 then relaxes it again on a coarser k-mesh, and its energy is corrected to the usual mesh by the change that r²SCAN shows between the two. In HSE06, where we tested it, that leaves an error of about 2 meV per atom in an insulator, and up to 20 in a metal. Where both functionals give a crystal no moments and a gap of over 0.15 eV, and r²SCAN shows that the coarser mesh displaces its structure, that is corrected in the same way."}, "caution": "Some of these results are doubtful; see the notes after them.", "structure": {"cell": {"a": 11.526}, "sites": [["Fe", "24c", 0.125, 0, 0.25], ["Al", "16a", 0, 0, 0], ["Si", "24d", 0.375, 0, 0.25], ["O", "96h", 0.034, 0.0485, 0.6528]], "relaxed_in": "PBE0", "starting_structure": "a measured one from the Crystallography Open Database", "before_relaxation": {"space_group": "Ia-3d", "cell": {"a": 11.525}, "sites": [["Fe", "24c", 0.125, 0, 0.25], ["Al", "16a", 0, 0, 0], ["Si", "24d", 0.375, 0, 0.25], ["O", "96h", 0.034, 0.049, 0.6528]]}}, "values": {"volume_Å3_per_atom": 9.57, "density_g_per_cm3": 4.32, "formation_energy_eV_per_atom": -2.585, "band_gap_eV": 4.7, "least_direct_gap_eV": 4.7, "magnetic_order": "ferrimagnetic", "net_spin_moment_μB_per_formula_unit": 4.0, "largest_atomic_spin_moment_μB": 3.58}, "measured": ["Measured at 293 K: a = 11.525 Å (Physics and Chemistry of Minerals 19, 121, 1992; COD 9006109). That crystal was made under high pressure. The relaxed volume is the same. In the measured cell, the relaxed fractional coordinates put every atom within 0.01 Å of its measured place."], "notes_on_the_results": {"notes": ["Relaxed Fe₃Al₂Si₃O₁₂: space group Ia-3d, 80 atoms in the primitive cell, 9.57 Å³ per atom, 4.32 g/cm³", "Neighbours: Fe has 8 O (4 at 2.22 and 4 at 2.38 Å). Al has 6 O at 1.89 Å [AlO₆ octahedron]. Si has 4 O at 1.63 Å [SiO₄ tetrahedron, angles 100 to 114°]. O has 1 Si at 1.63 Å, 1 Al at 1.89 Å (Si–O–Al 132°) and 2 Fe at 2.22 and 2.38 Å. The shortest Fe–Si distance is 2.88 Å, Fe–Al 3.22 Å, Al–Si 3.22 Å, Fe–Fe 3.53 Å and Si–Si 3.53 Å.", "Formation energy: −2.585 eV per atom, from ferromagnetic bcc Fe (space group Im-3m), fcc Al (space group Fm-3m), Si (space group Fd-3m) and O₂ molecules.", "Magnetism: undecided, since a doubled cell would be over our limit of 80 atoms, and so no order that alternates from cell to cell was tried. The results here are for the lowest order that was found without doubling the cell, which is ferrimagnetic, with a net moment of 4.00 μB per formula unit (μ₀M = 0.244 T). There too, the lowest states are too close to rank with confidence. That doubt is from r²SCAN's search. Spins are opposed in half of the Fe–Fe pairs at 3.53 Å. The moments within atomic spheres, whose radii are about 0.4 of each atom's shortest bond and so grow with it, are Fe 3.56 and −3.56; O 0.04, 0.00 and −0.04 μB. r²SCAN searched the magnetic orders from 21 collinear starts, and its best with opposed spins was then relaxed in PBE0, as were parallel spins. In PBE0 it lies 2.3 meV per Fe below them. In r²SCAN itself, the best order with opposed spins lies 3.7 meV per Fe below parallel spins.", "This order shifts atoms by up to 0.03 Å, which is averaged out in the structure above.", "r²SCAN had relaxed the crystal to 9.54 Å³ per atom.", "Band gap (PBE0): 4.70 eV, direct, at a point near k = (0.39, 0.36, 0.27). Both edges belong to the minority spin. The valence bands are as high at N, to within 0.01 eV. On this structure r²SCAN's gap is 0.84 eV, and direct, at N. Here k is in the reciprocal axes of the conventional cell."], "on_the_method": {"caveats": ["Its ground state is ferrimagnetic by opposed spins, unequal in size or number, on sites that are all alike in the starting structure."]}}, "run_times": {"this_calculation": ["The learned potential PET-OMat, first guess at the structure, which DFT may not use (80 atoms): 12 s on 4 vCPUs (Intel Xeon).", "r²SCAN single point, 34 runs (80 atoms): from 16 s (3×3×3 k-mesh, spin-polarised, light settings) to 20 min (4×4×4 k-mesh, spin-polarised) on 16 vCPUs, summing to 70 min.", "r²SCAN relaxation, 5 runs (80 atoms, spin-polarised): from 29 s (3×3×3 k-mesh, 5 steps) to 4.5 min (3×3×3 k-mesh, 8 steps) on 16 vCPUs, summing to 15 min.", "PBE0 single point, 3 runs (80 atoms, 2×2×2 k-mesh, spin-polarised): 1.9 to 3.1 min each on 32 vCPUs, summing to 7.2 min.", "PBEsol+U single point, 4 runs (80 atoms, 4 k-points, spin-polarised): 79 to 92 s each on 4 vCPUs (Intel Xeon), summing to 5.8 min.", "PBEsol+U search for the lowest filling of the orbitals, 2 runs (80 atoms, 4 k-points, spin-polarised, light settings): 8.2 to 9.9 min each on 16 vCPUs.", "PBE0 single point, 2 runs (80 atoms, 2×2×2 k-mesh, spin-polarised): 14 to 37 min each on 32 vCPUs (Intel Xeon).", "PBE0 relaxation, 2 runs (80 atoms, 2×2×2 k-mesh, spin-polarised, 5 steps): 11 to 14 min each on 32 vCPUs (Intel Xeon).", "r²SCAN single point with band energies, 3 runs (80 atoms, 4×4×4 k-mesh, spin-polarised): from 83 s (bands at 6 k-points) to 5.3 min (bands at 79 k-points) on 16 vCPUs, summing to 11 min.", "PBE0 single point with band energies (80 atoms, 2×2×2 k-mesh, bands at 4 k-points, spin-polarised): 4.5 min on 32 vCPUs (AMD EPYC).", "Together these used 77 vCPU-hours."]}}